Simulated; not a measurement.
{"formula": "La5CuTi2O7S5", "space_group": "Pnma", "property": "Bader charges", "method": {"name": "r²SCAN, with Bader's analysis of the density", "program": "our DFT code", "known_error": "In our tests on over 100 crystals, our DFT code's and VASP's mean charges of an element differed by 0.01 e in the median, and by about 0.3 e at most, in perchlorates, where our DFT code's match a calculation with all the electrons."}, "notes": ["Sites are numbered by element in the order of the structure's list, and are given only where an element's atoms differ by 0.05 e or more.", "A Bader charge is not an oxidation state: in a salt it's usually smaller, and in an alloy it also counts how the atoms share the space.", "Our own script averages the atoms' charges, and gives any maximum of the density on a bond between two like atoms of a non-metal or metalloid to those atoms.", "The remaining notes are on the crystal's structure and ground state.", "r²SCAN puts Cu's and Ag's filled d levels too high, so such a compound's gap is typically 0.8 to 1.5 eV too narrow, and can close."], "structure": {"cell": {"a": 19.443, "b": 3.956, "c": 18.247}, "sites": [["La", "4c", 0.0124, 0.25, 0.1222], ["La", "4c", 0.1063, 0.25, 0.4999], ["La", "4c", 0.1953, 0.25, 0.2109], ["La", "4c", 0.318, 0.25, 0.4692], ["La", "4c", 0.4595, 0.25, 0.8029], ["Cu", "4c", 0.3578, 0.25, 0.1452], ["Ti", "4c", 0.1226, 0.25, 0.8267], ["Ti", "4c", 0.3032, 0.25, 0.8852], ["O", "4c", 0.0292, 0.25, 0.8067], ["O", "4c", 0.0737, 0.25, 0.2452], ["O", "4c", 0.2001, 0.25, 0.4021], ["O", "4c", 0.2051, 0.25, 0.8909], ["O", "4c", 0.325, 0.25, 0.7898], ["O", "4c", 0.3798, 0.25, 0.3422], ["O", "4c", 0.3938, 0.25, 0.9224], ["S", "4c", 0.0684, 0.25, 0.9671], ["S", "4c", 0.1722, 0.25, 0.7081], ["S", "4c", 0.2806, 0.25, 0.0457], ["S", "4c", 0.3699, 0.25, 0.6188], ["S", "4c", 0.4684, 0.25, 0.0944]], "relaxed_in": "r²SCAN", "starting_structure": "a measured one from the Crystallography Open Database"}, "values": {"mean_charges_e": {"La": 2.06, "Cu": 0.47, "Ti": 2.23, "O": -1.29, "S": -1.23}, "charges_of_unlike_sites_e": {"La1": 2.05, "La2": 2.03, "La3": 2.07, "La4": 2.03, "La5": 2.12, "Ti1": 2.19, "Ti2": 2.26, "O1": -1.27, "O2": -1.34, "O3": -1.31, "O4": -1.29, "O5": -1.25, "O6": -1.28, "O7": -1.3, "S1": -1.26, "S2": -1.1, "S3": -1.25, "S4": -1.28, "S5": -1.29}, "mean_basin_volumes_Å3": {"La": 19.1, "Cu": 13.8, "Ti": 7.5, "O": 13.3, "S": 26.6}}, "ground_state": {"method": "r²SCAN", "program": "our DFT code", "energy_above_hull_meV_per_atom": 0, "magnetic_order": "none"}, "run_times": {"this_property": ["Our DFT code, r²SCAN single point with Bader charges (80 atoms, 32 k-points): 1.9 min on 16 vCPUs (AMD EPYC)."]}}